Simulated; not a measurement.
{"formula": "Y4C7", "space_group": "P2_1/c", "property": "self-trapping of a carrier as a small polaron", "of": {"carrier": "electron"}, "method": {"name": "r²SCAN supercell at one k-point, searched from several distortions in PBEsol, with the carrier's self-interaction avoided by taking its energy from an orbital of the distorted, neutral cell and its forces from a run with a twentieth of it", "program": "VASP 6.6.1, with our DFT code for the permittivities", "known_error": "In 34 cases in oxides and halides, of which only three were free holes, it agreed with measurement on whether a carrier traps itself."}, "notes": ["A starting distortion around a single atom was calculated for Y, and for no other element. A lower state may have been missed, since the starting structures covered three of the four sites of Y.", "Only a few of the crystal's bonds and sites were distorted, so a trap elsewhere isn't ruled out.", "The remaining notes are on the crystal's structure and ground state.", "In an intermetallic compound, boride, carbide or silicide of a transition metal, the gap in r²SCAN can be too wide as well as too narrow."], "structure": {"cell": {"a": 3.708, "b": 12.607, "c": 13.778, "beta": 98.74}, "sites": [["Y", "4e", 0.1247, 0.0392, 0.3817], ["Y", "4e", 0.1326, 0.1959, 0.7896], ["Y", "4e", 0.2642, 0.7373, 0.4924], ["Y", "4e", 0.3008, 0.015, 0.1077], ["C", "4e", 0.1674, 0.6405, 0.3243], ["C", "4e", 0.2084, 0.1169, 0.95], ["C", "4e", 0.2456, 0.1101, 0.5484], ["C", "4e", 0.3033, 0.6515, 0.243], ["C", "4e", 0.3749, 0.671, 0.1521], ["C", "4e", 0.4099, 0.5837, 0.7714], ["C", "4e", 0.4147, 0.1043, 0.6396]], "relaxed_in": "r²SCAN", "starting_structure": "a calculated one from the Materials Project"}, "values": {"trapping_energy_eV": 0.0}, "ground_state": {"method": "r²SCAN", "program": "our DFT code", "energy_above_hull_meV_per_atom": 0, "magnetic_order": "none"}, "notes_on_the_results": {"notes": ["The supercell has 132 atoms, and its images lie 11.1 Å apart. In that cell, at one mean-value k-point, away from Γ, VASP relaxed four starting distortions with PBEsol, in which none bound the electron, and then the likeliest of them with r²SCAN. In r²SCAN, at that k-point, the undistorted cell's lowest empty orbital is 80% on Y and 20% on C, counting only what lies within spheres about the atoms, which would miss much of it if it is s-like.", "No self-trapped electron was found. From the likeliest starting structure it spread too far to count as localised in both functionals, even when the forces that it exerts on the atoms were artificially increased. So the trapping energy is given as 0. A large polaron, wider than the cell, isn't ruled out."]}, "run_times": {"this_property": ["Our DFT code, r²SCAN single point (44 atoms, 16 k-points): 45 s on 4 vCPUs (Intel Xeon Platinum 8259CL).", "Our DFT code, r²SCAN DFPT Γ-point phonons, permittivity and Born charges with their ground state (44 atoms, 40 k-points, further k-points of its own for the field's response): 7.5 min on 16 vCPUs (AMD EPYC).", "pydefect, finite-size charge corrections: 5 s on 4 vCPUs (AMD EPYC)."]}}